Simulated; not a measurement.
{"formula": "Ta7Mo", "space_group": "Cmmm", "property": "electric field gradients and quadrupole couplings", "method": {"name": "r²SCAN", "program": "dft", "known_error": "In our tests on 74 crystals, 83 quadrupole couplings of various elements lay typically 10% from the measured ones, and within 25% four times in five, though small ones can be far off."}, "notes": ["The gradients are for atoms at rest. Vzz is the tensor's principal value of largest size. A coupling is the size of eQVzz/h, for the isotope's tabulated quadrupole moment Q (Stone, IAEA, INDC(NDS)-0833, 2021). A site's number counts its element's sites in the structure's order.", "Spin–orbit coupling is left out, which can move the gradients at and beside Ta. In our tests it moved some heavy elements' by next to nothing, and Bi's in Bi₂Se₃ by over half."], "caution": "Some of these results are doubtful; see the notes after them.", "structure": {"cell": {"a": 6.584, "b": 13.146, "c": 3.273}, "sites": [["Ta", "2a", 0, 0, 0], ["Ta", "4i", 0, 0.2455, 0], ["Ta", "8q", 0.2419, 0.378, 0.5], ["Mo", "2b", 0.5, 0, 0]], "relaxed_in": "r²SCAN", "starting_structure": "a calculated one from the Alexandria database"}, "values": {"sites": {"Ta1": {"Vzz_1e21_V_per_m2": -3.33, "asymmetry": 0.45, "isotope": "181Ta", "quadrupole_coupling_size_MHz": 256, "highest_NQR_line_MHz": 53.6}, "Ta2": {"Vzz_1e21_V_per_m2": 0.71, "asymmetry": 0.84, "isotope": "181Ta", "quadrupole_coupling_size_MHz": 54.1, "highest_NQR_line_MHz": 10.7}, "Ta3": {"Vzz_1e21_V_per_m2": 1.33, "asymmetry": 0.27, "isotope": "181Ta", "quadrupole_coupling_size_MHz": 102, "highest_NQR_line_MHz": 21.7}, "Mo": {"Vzz_1e21_V_per_m2": -0.62, "asymmetry": 0.45, "Vzz_axis": "along a", "isotope": "95Mo", "quadrupole_coupling_size_MHz": 0.331, "highest_NQR_line_MHz": 0.096}}}, "ground_state": {"method": "r²SCAN", "program": "dft", "energy_above_hull_meV_per_atom": 17, "magnetic_order": "none"}, "notes_on_the_results": {"notes": ["At Mo, a coarser mesh of k-points changes the gradient by 12%.", "By Löwdin's projections, Mo's d orbitals hold 5.43 electrons, and dxy + dx²−y² − (dxz + dyz)/2 − dz² is 0.00, with z along the axis of Vzz. These counts move charge from anions to cations, so they compare only between sites with like neighbours, and to about 0.03 electron. A positive imbalance makes Vzz more positive, but uneven p orbitals, which aren't counted, often outweigh it.", "At Ta1, Ta2 and Ta3, a coarser mesh of k-points may change the gradient by up to a quarter, or by 0.04 × 10²¹ V/m² where it is small.", "Where the asymmetry is near 1, Vzz's sign and axis say little."]}, "run_times": {"this_property": ["r²SCAN single point with electric field gradients, 2 runs (8 atoms): 12 s (1,320 k-points) and 18 s (2,800 k-points) on 16 vCPUs.", "r²SCAN single point (8 atoms, 648 k-points): 25 s on 4 vCPUs (AMD EPYC).", "Together these used 9.7 vCPU-minutes."]}}